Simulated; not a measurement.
{"formula": "LaRh2Cu2B", "space_group": "Cmm2", "property": "orbital make-up of the electronic states", "method": {"name": "r²SCAN, with Löwdin's projections of the states", "program": "our DFT code", "known_error": "In our tests on 61 crystals, our DFT code and VASP agreed within 0.05 eV on a centre and 1 point on a share nine times in ten, but another choice of orbitals often changes a share by 10 to 60% of itself, and typically moves a centre by 0.1 eV, or by 0.3 for an early metal's d and 0.7 for a metal's p."}, "notes": ["Our DFT code projects the states on free atoms' orbitals, made orthogonal by Löwdin's method, and our own script averages over energy, so counts and shares are approximate.", "A shell's centre is the mean energy of the middle 80% of its filled states, over all its element's atoms, and its marks are the means around their 10% and 90% points. Its count includes its share of the bonds, so a formally empty shell has one too.", "Energies are from the Fermi level, and states are counted down to −12 eV, or −17 for La 5d and B 2p. A shell may have gaps between its marks, so its centre is a mean and needn't be a level. Weight in a distant band can pull a mark far out, and the centre too.", "Densities of states are of both spins, and are converged to about 5%, except beside narrow peaks and in dips. Those at the Fermi level are averaged over about 0.1 eV, so beside a steep edge they take in its tail.", "The rest of the states lies in shells that aren't named, such as most elements' outer s, or in no orbital, as between the atoms. Most metals' empty p shells aren't projected on, so their neighbours' counts and shares take in part of that weight.", "The d shell of La is wide enough to take in part of the neighbours' states, so its weight in the filled states and at the Fermi level can be too high.", "The f shell of La is empty in the free atom, so its count is mixed in from other states, and its weight in the filled states and at the Fermi level depends much on the projection."], "structure": {"cell": {"a": 5.355, "b": 9.438, "c": 7.107}, "sites": [["La", "2a", 0, 0, 0], ["La", "2a", 0, 0, 0.4765], ["Rh", "2b", 0, 0.5, 0.2119], ["Rh", "2b", 0, 0.5, 0.7945], ["Rh", "4c", 0.25, 0.25, 0.1983], ["Cu", "4c", 0.25, 0.25, 0.7881], ["Cu", "4e", 0, 0.3262, 0.5045], ["B", "4e", 0, 0.3388, 0.001]], "relaxed_in": "r²SCAN", "starting_structure": "a calculated one, made by putting other elements into a structure from the Materials Project or the Crystallography Open Database and relaxing it with the learned potential PET-OMat"}, "values": {"filled_shells": {"La 5d": {"electrons_per_atom": 2.2, "centre_eV": -2.86, "lower_mark_eV": -6.1, "upper_mark_eV": -0.5}, "La 4f": {"electrons_per_atom": 0.2, "centre_eV": -2.2, "lower_mark_eV": -4.5, "upper_mark_eV": -0.5}, "Rh 4d": {"electrons_per_atom": 8.3, "centre_eV": -2.82, "lower_mark_eV": -5.3, "upper_mark_eV": -1.1}, "Cu 3d": {"electrons_per_atom": 9.7, "centre_eV": -3.09, "lower_mark_eV": -4.3, "upper_mark_eV": -1.9}, "B 2p": {"electrons_per_atom": 2.5, "centre_eV": -4.31, "lower_mark_eV": -6.4, "upper_mark_eV": -1.1}}, "states_at_the_fermi_level_per_eV_per_atom": 0.41, "mean_states_per_eV_per_atom_in_ranges_from_the_fermi_level": {"−1.5 to 0 eV": 0.68, "−0.3 to 0 eV": 0.4, "0 to 0.3 eV": 0.39, "0 to 1.5 eV": 0.44}, "shares_at_the_fermi_level_percent": {"Rh 4d": 31, "La 5d": 23, "B 2p": 10, "Cu 3d": 9, "La 4f": 2, "the rest": 24}, "states_at_the_fermi_level_per_eV_per_atom_of_its_element": {"La 5d": 0.58, "La 4f": 0.059, "Rh 4d": 0.38, "Cu 3d": 0.11, "B 2p": 0.25}}, "ground_state": {"method": "r²SCAN", "program": "our DFT code", "energy_above_hull_meV_per_atom": 25, "magnetic_order": "none"}, "notes_on_the_results": {"notes": ["Within 1.5 eV of the Fermi level the density of states, per eV and atom and averaged over about 0.1 eV, is highest (1.35) at −1.25 eV. Within 1.5 eV of the Fermi level it is lowest (0.35) at +0.25 eV."]}, "run_times": {"this_property": ["Our DFT code, r²SCAN single point with density of states (12 atoms, 320 k-points, 1,960-point k-mesh for the density of states): 72 s on 16 vCPUs (AMD EPYC)."]}}